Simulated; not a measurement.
{"formula": "La10Sn3Te3", "space_group": "P-62m", "property": "Mössbauer parameters", "of": {"nucleus": "119Sn"}, "method": {"name": "r²SCAN", "program": "dft", "known_error": "In our tests its isomer shifts missed 27 measured ones by 0.12 mm/s on average, and its splittings were typically a quarter off, and too large for tin(II)."}, "notes": ["The parameters are for atoms at rest. Velocities are for the γ ray of 23.87 keV. The splitting has the sign of eQVzz, for the excited level's tabulated quadrupole moment Q of −132 mb (Stone, IAEA, INDC(NDS)-0833, 2021).", "The hyperfine field rests on the calculated magnetic order, leaves out its orbital and dipolar parts, and isn't given as a value. At Sb in Pd₂MnSb it was 15% too large (Phys. Rev. C 13, OSTI 7362589).", "The isomer shift is against CaSnO₃ or SnO₂, from the density at the nucleus by a straight line that is fitted to the measured shifts of 27 sites. How well it ranks similar crystals hasn't been tested.", "Spin–orbit coupling is left out, which can move the gradients at and beside Sn and Te. In our tests it moved some heavy elements' by next to nothing, and Bi's in Bi₂Se₃ by over half.", "The gradients are those of the magnetic state, whose order, uneven filling of the orbitals or slight distortion can give a site a gradient or an asymmetry that the structure's symmetry forbids."], "caution": "The crystal's structure or ground state is in some doubt; see the notes after the results.", "structure": {"cell": {"a": 9.608, "c": 6.684}, "sites": [["La", "3f", 0.2539, 0, 0], ["La", "3g", 0.7466, 0, 0.5], ["La", "4h", "1/3", "2/3", 0.2502], ["Sn", "3f", 0.6159, 0, 0], ["Te", "3g", 0.3827, 0, 0.5]], "relaxed_in": "r²SCAN", "starting_structure": "a calculated one from the Alexandria database"}, "values": {"sites": {"Sn": {"isomer_shift_mm_per_s": 1.86, "quadrupole_splitting_mm_per_s": -0.54, "Vzz_1e21_V_per_m2": 6.1, "asymmetry": 0.7, "Vzz_axis": "along c", "contact_hyperfine_field_T": null}}}, "ground_state": {"method": "r²SCAN", "program": "dft", "energy_above_hull_meV_per_atom": 23, "magnetic_order": "ferromagnetic"}, "notes_on_the_results": {"notes": ["At Sn the calculation gives a contact hyperfine field of −6.9 T, counted as positive along the crystal's net spin moment.", "By Löwdin's projections, Sn's valence shell holds 1.38 s and 3.17 p electrons, of which the p orbital along the axis of Vzz holds 1.04 electrons, and the two across it 1.06 each on average. These counts move charge from anions to cations, so they compare only between sites with like neighbours, and to about 0.03 electron. In our tests an imbalance of under 0.2 electron followed the gradient poorly. In a few test crystals an s electron was worth about +3.6 mm/s of shift, and a p electron −0.4.", "The remaining notes are on the crystal's structure and ground state.", "DFT often gives a metal weak moments that the real one lacks, so this one's may not be real."]}, "run_times": {"this_property": ["r²SCAN single point with electric field gradients, 2 runs (16 atoms, spin-polarised): 1.8 min (200 k-points) and 3.4 min (490 k-points) on 16 vCPUs (AMD EPYC).", "r²SCAN single point (16 atoms, 288 k-points, spin-polarised): 3.5 min on 16 vCPUs (AMD EPYC).", "Together these used 2.3 vCPU-hours."]}}